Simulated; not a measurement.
{"formula": "Pt3AgP", "space_group": "C2/m", "property": "orbital make-up of the electronic states", "method": {"name": "r²SCAN, with Löwdin's projections of the states", "program": "our DFT code", "known_error": "In our tests on 61 crystals, our DFT code and VASP agreed within 0.05 eV on a centre and 1 point on a share nine times in ten, but another choice of orbitals often changes a share by 10 to 60% of itself, and typically moves a centre by 0.1 eV, or by 0.3 for an early metal's d and 0.7 for a metal's p."}, "notes": ["Our DFT code projects the states on free atoms' orbitals, made orthogonal by Löwdin's method, and our own script averages over energy, so counts and shares are approximate.", "A shell's centre is the mean energy of the middle 80% of its filled states, over all its element's atoms, and its marks are the means around their 10% and 90% points. Its count includes its share of the bonds, so a formally empty shell has one too.", "Energies are from the Fermi level, and states are counted down to −12 eV, or −17 for P 3p. A shell may have gaps between its marks, so its centre is a mean and needn't be a level. Weight in a distant band can pull a mark far out, and the centre too.", "Densities of states are of both spins, and are converged to about 5%, except beside narrow peaks and in dips. Those at the Fermi level are averaged over about 0.1 eV, so beside a steep edge they take in its tail.", "The rest of the states lies in shells that aren't named, such as most elements' outer s, or in no orbital, as between the atoms. Most metals' empty p shells aren't projected on, so their neighbours' counts and shares take in part of that weight.", "These states are calculated without spin–orbit coupling, which would split Pt 5d."], "values": {"filled_shells": {"Pt 5d": {"electrons_per_atom": 8.9, "centre_eV": -3.6, "lower_mark_eV": -6.3, "upper_mark_eV": -1.5}, "Ag 4d": {"electrons_per_atom": 9.9, "centre_eV": -4.2, "lower_mark_eV": -5.4, "upper_mark_eV": -2.5}, "P 3p": {"electrons_per_atom": 3.4, "centre_eV": -6.33, "lower_mark_eV": -8.2, "upper_mark_eV": -1.7}}, "states_at_the_fermi_level_per_eV_per_atom": 0.32, "mean_states_per_eV_per_atom_in_ranges_from_the_fermi_level": {"−1.5 to 0 eV": 0.48, "−0.3 to 0 eV": 0.28, "0 to 0.3 eV": 0.35, "0 to 1.5 eV": 0.32}, "shares_at_the_fermi_level_percent": {"Pt 5d": 47, "P 3p": 18, "Ag 4d": 2, "the rest": 32}, "states_at_the_fermi_level_per_eV_per_atom_of_its_element": {"Pt 5d": 0.25, "Ag 4d": 0.038, "P 3p": 0.29}}, "structure": {"cell": {"a": 11.559, "b": 5.671, "c": 5.338, "beta": 107.69}, "sites": [["Pt", "4i", 0.0292, 0, 0.2706], ["Pt", "8j", 0.1957, 0.241, 0.7103], ["Ag", "4i", 0.4551, 0, 0.7225], ["P", "4i", 0.1647, 0, 0.0416]], "relaxed_in": "r²SCAN", "starting_structure": "a calculated one from the Alexandria database"}, "ground_state": {"method": "r²SCAN", "program": "our DFT code", "energy_above_hull_meV_per_atom": 28, "magnetic_order": "none"}, "notes_on_the_results": {"notes": ["Within 1.5 eV of the Fermi level the density of states, per eV and atom and averaged over about 0.1 eV, is highest (0.84) at the lower end of that range. Within 1.5 eV of the Fermi level it is lowest (0.25) at −0.30 eV."]}, "run_times": {"this_property": ["Our DFT code, r²SCAN single point with density of states (10 atoms, 7×7×7 k-mesh, 13×13×13 k-mesh for the density of states): 45 s on 16 vCPUs (AMD EPYC)."]}}